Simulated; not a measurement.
{"formula": "RbFeIrO6", "space_group": "C2", "property": "band gap", "method": {"name": "HSE06, without phonons or spin–orbit coupling", "program": "dft", "known_error": "In our tests on 44 magnetic insulators of 3d metals, HSE06 missed the measured gap, mostly an edge of absorption, by 0.7 eV on average, and was usually too wide."}, "notes": ["The least direct gap is taken within one spin.", "HSE06's band edges were sought on its k-mesh, at points where the ground state's bands lie at or near their edges, and where its own levels pointed to a narrower gap. So a place that symmetry doesn't fix is usually taken from those bands, and is only rough.", "Spin–orbit coupling, which is left out, may change this gap.", "An atomic sphere holds only a third to three quarters of a 4d or 5d ion's spin.", "Coordinates of k are in the reciprocal axes of the conventional cell.", "The remaining notes are on the crystal's structure and ground state.", "The magnetic orders were compared without spin–orbit coupling, which is strong on Ir, and can change which is lowest.", "r²SCAN+U can choose the wrong magnetic order, or give one to a crystal that really has none."], "caution": "Some of these results are doubtful; see the notes after them.", "structure": {"cell": {"a": 5.328, "b": 8.645, "c": 6.219, "beta": 92.78}, "sites": [["Rb", "2a", 0, 0, 0], ["Fe", "2b", 0, 0.6812, 0.5], ["Ir", "2b", 0, 0.3386, 0.5], ["O", "4c", 0.1034, 0.5183, 0.6707], ["O", "4c", 0.1849, 0.2209, 0.687], ["O", "4c", 0.1969, 0.8215, 0.6591]], "relaxed_in": "r²SCAN+U (U = 2.5 eV on Fe)", "starting_structure": "a calculated one from the Alexandria database"}, "values": {"band_gap_eV": 1.66, "gap_type": "between opposite spins", "valence_top_at": "zone-boundary point k = (0, 1, 0)", "conduction_bottom_at": "near k = (0.17, 0, −0.04)", "least_direct_gap_eV": 1.73, "least_direct_gap_at": "near k = (0.21, 0, 0.04)", "band_gap_with_spin_orbit_eV": null, "sizes_of_the_largest_moments_within_atomic_spheres_μB": {"Fe": 3.22, "Ir": 0.67, "O": 0.11}}, "ground_state": {"method": "r²SCAN+U", "program": "dft", "energy_above_hull_meV_per_atom": 100, "band_gap_eV": 0.6, "band_gap_with_spin_orbit_eV": 0.54, "magnetic_order": "ferrimagnetic", "kind_of_order_is_decided_in_this_method": false}, "notes_on_the_results": {"notes": ["The valence top is in the minority spin, and the conduction bottom in the other.", "HSE06 can hold up moments and open a false gap in a compound of a 4d or 5d metal that is really a metal, as many ruthenates and molybdates are.", "HSE06 with spin–orbit coupling isn't set up here for magnets. The change that the coupling makes in r²SCAN+U would leave a gap of 1.60 eV, but what it does to this partly filled shell there needn't hold in HSE06.", "The remaining notes are on the crystal's structure and ground state.", "The crystal's relaxation began in space group P312 with 9 atoms in the primitive cell, and didn't keep that symmetry.", "The magnetic order is undecided, since the lowest states are too close to rank with confidence."]}, "run_times": {"this_property": ["HSE06 single point with band energies (9 atoms, 48 k-points, bands at 9 k-points, spin-polarised): 19 s on 16 vCPUs (AMD EPYC)."]}}